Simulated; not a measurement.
{"material": "amorphous Ga₀.₉Ta₀.₁O₁.₆ on 4H-SiC", "family": "amorphous insulators on GaN and silicon carbide", "design": {"channel": "4H-SiC", "host": "Ga", "guest": "Ta", "share": 0.1, "nitrogen": 0}, "what": "one periodic stack of amorphous Ga₀.₉Ta₀.₁O₁.₆ and 4H-SiC(0001), with two interfaces", "formula": "Ga38Ta4C120H24O79Si120", "method": "Quenched from the melt with the learned potential PET-MAD, and partly relaxed in r²SCAN with the channel's inner planes held. The barriers use this stack's line-up, HSE06 edges for the channel, and dielectric-dependent PBE0 edges for the vibrating glass. The channel is two mirrored halves, whose backs are capped with hydrogen and face each other across a gap.", "check_against_measurements": {"summary": "Barriers for holes were compared with 18 photoemission values from three groups, mostly of simple oxides on GaN. A change of insulator within one group's values was 0.63 eV off, against 1.03 eV for predicting no change, but among the metal oxides alone it was hardly better than predicting no change. Barriers for electrons failed the same check (1.6 eV off, no better than no change), and oxynitrides, the interface's own dipole and the other properties are unchecked.", "properties": {"barrier for holes": {"bar": "missed, with an error in a change of 0.63 eV, where 0.5 was allowed and predicting no change gives 1.03", "least_change_taken_as_resolved": "0.65 eV"}}, "failed": {"barrier for electrons": "an error in a change of 1.63 eV, against a bar of 0.50 and 1.60 for predicting no change"}}, "known_limit": "Against 12 measured cases on GaN and SiC, ten of this method's conduction edges were within about 0.8 eV, as often high as low. MgO's was about 3 eV too low, and that of an oxide of Al and Ti 1.5 eV too high. So a change in the barrier for electrons between insulators was no better than predicting none.", "caveats": ["By our own rule, a cell is partly crystallised if its cations' strongest Bragg peak is over half a perfect crystal's. Glassy ones have 0.15 to 0.4 of it, and some lie between.", "The hybrid's gaps of these glasses can miss those of real films by about 2 eV either way. Silica's is 9.9 eV against a measured 8.9 (Afanas'ev and Stesmans, 2000), and MgO's barriers on GaN are 2.3 eV for holes and 0.1 for electrons, against a measured 1.2 and 2.8 (Supardan and colleagues, 2019)."], "quench_ps": 13.8, "partly_crystallised": false, "strongest_bragg_peak_of_the_cations": 0.244, "barriers_ev": {"electrons": -0.797, "holes": 2.661}, "r2scan_gap_at_one_k_point_ev": 1.947, "largest_force_left_ev_angstrom": 0.111, "structure_from_learned_potential": {"lattice_angstrom": [[9.228, 5.328, 0.0], [-9.228, 5.328, 0.0], [0.0, 0.0, 45.122]], "sites_fractional": [["Si", 0.0018, 0.5018, 0.6071], ["Si", 0.1654, 0.8289, 0.6079], ["Si", 0.9971, 0.0008, 0.6083], ["Si", 0.1619, 0.3316, 0.6073], ["Si", 0.3305, 0.6647, 0.6049], ["Si", 0.3268, 0.1674, 0.6084], ["Si", 0.4977, 0.5016, 0.6071], ["Si", 0.6648, 0.8341, 0.6069], ["Si", 0.5007, 0.0058, 0.6084], ["Si", 0.6654, 0.3319, 0.608], ["Si", 0.8237, 0.6611, 0.6092], ["Si", 0.8294, 0.1674, 0.607], ["C", 0.1653, 0.6659, 0.5921], ["C", 0.3308, 0.0006, 0.5949], ["C", 0.1624, 0.1659, 0.5931], ["C", 0.3296, 0.4973, 0.5928], ["C", 0.4984, 0.8358, 0.5938], ["C", 0.4978, 0.3329, 0.5946], ["C", 0.6637, 0.6678, 0.5928], ["C", 0.831, 0.0006, 0.5938], ["C", 0.6652, 0.1675, 0.5928], ["C", 0.8322, 0.4992, 0.5943], ["C", 0.9965, 0.831, 0.5957], ["C", 0.9967, 0.3329, 0.5934], ["Si", 0.1661, 0.6664, 0.551], ["Si", 0.3329, 0.0003, 0.5523], ["Si", 0.1659, 0.1664, 0.5516], ["Si", 0.3326, 0.499, 0.5513], ["Si", 0.5, 0.8343, 0.5517], ["Si", 0.4996, 0.3331, 0.5522], ["Si", 0.6664, 0.667, 0.5515], ["Si", 0.8331, 0.0001, 0.5517], ["Si", 0.6664, 0.1669, 0.5514], ["Si", 0.833, 0.4999, 0.5521], ["Si", 0.9992, 0.8328, 0.5526], ["Si", 0.9993, 0.3332, 0.5516], ["C", 0.1667, 0.5, 0.5377], ["C", 0.3333, 0.8333, 0.5377], ["C", 0.1667, 1.0, 0.5377], ["C", 0.3333, 0.3333, 0.5377], ["C", 0.5, 0.6667, 0.5377], ["C", 0.5, 0.1667, 0.5377], ["C", 0.6667, 0.5, 0.5377], ["C", 0.8333, 0.8333, 0.5377], ["C", 0.6667, 1.0, 0.5377], ["C", 0.8333, 0.3333, 0.5377], ["C", 0.0, 0.6667, 0.5377], ["C", 0.0, 0.1667, 0.5377], ["Si", 0.1667, 0.5, 0.4957], ["Si", 0.3333, 0.8333, 0.4957], ["Si", 0.1667, 1.0, 0.4957], ["Si", 0.3333, 0.3333, 0.4957], ["Si", 0.5, 0.6667, 0.4957], ["Si", 0.5, 0.1667, 0.4957], ["Si", 0.6667, 0.5, 0.4957], ["Si", 0.8333, 0.8333, 0.4957], ["Si", 0.6667, 1.0, 0.4957], ["Si", 0.8333, 0.3333, 0.4957], ["Si", 0.0, 0.6667, 0.4957], ["Si", 0.0, 0.1667, 0.4957], ["C", 0.1667, 0.6667, 0.4818], ["C", 0.3333, 0.0, 0.4818], ["C", 0.1667, 0.1667, 0.4818], ["C", 0.3333, 0.5, 0.4818], ["C", 0.5, 0.8333, 0.4818], ["C", 0.5, 0.3333, 0.4818], ["C", 0.6667, 0.6667, 0.4818], ["C", 0.8333, 0.0, 0.4818], ["C", 0.6667, 0.1667, 0.4818], ["C", 0.8333, 0.5, 0.4818], ["C", 0.0, 0.8333, 0.4818], ["C", 0.0, 0.3333, 0.4818], ["Si", 0.1667, 0.6667, 0.4399], ["Si", 0.3333, 0.0, 0.4399], ["Si", 0.1667, 0.1667, 0.4399], ["Si", 0.3333, 0.5, 0.4399], ["Si", 0.5, 0.8333, 0.4399], ["Si", 0.5, 0.3333, 0.4399], ["Si", 0.6667, 0.6667, 0.4399], ["Si", 0.8333, 0.0, 0.4399], ["Si", 0.6667, 0.1667, 0.4399], ["Si", 0.8333, 0.5, 0.4399], ["Si", 0.0, 0.8333, 0.4399], ["Si", 0.0, 0.3333, 0.4399], ["C", 1.0, 0.5, 0.4261], ["C", 0.1667, 0.8333, 0.4261], ["C", 0.0, 0.0, 0.4261], ["C", 0.1667, 0.3333, 0.4261], ["C", 0.3333, 0.6667, 0.4261], ["C", 0.3333, 0.1667, 0.4261], ["C", 0.5, 0.5, 0.4261], ["C", 0.6667, 0.8333, 0.4261], ["C", 0.5, 1.0, 0.4261], ["C", 0.6667, 0.3333, 0.4261], ["C", 0.8333, 0.6667, 0.4261], ["C", 0.8333, 0.1667, 0.4261], ["Si", 1.0, 0.5, 0.3841], ["Si", 0.1667, 0.8333, 0.3841], ["Si", 0.0, 0.0, 0.3841], ["Si", 0.1667, 0.3333, 0.3841], ["Si", 0.3333, 0.6667, 0.3841], ["Si", 0.3333, 0.1667, 0.3841], ["Si", 0.5, 0.5, 0.3841], ["Si", 0.6667, 0.8333, 0.3841], ["Si", 0.5, 1.0, 0.3841], ["Si", 0.6667, 0.3333, 0.3841], ["Si", 0.8333, 0.6667, 0.3841], ["Si", 0.8333, 0.1667, 0.3841], ["C", 0.1667, 0.6667, 0.3702], ["C", 0.3333, 0.0, 0.3702], ["C", 0.1667, 0.1667, 0.3702], ["C", 0.3333, 0.5, 0.3702], ["C", 0.5, 0.8333, 0.3702], ["C", 0.5, 0.3333, 0.3702], ["C", 0.6667, 0.6667, 0.3702], ["C", 0.8333, 0.0, 0.3702], ["C", 0.6667, 0.1667, 0.3702], ["C", 0.8333, 0.5, 0.3702], ["C", 0.0, 0.8333, 0.3702], ["C", 0.0, 0.3333, 0.3702], ["H", 0.1667, 0.6667, 0.3464], ["H", 0.3333, 0.0, 0.3464], ["H", 0.1667, 0.1667, 0.3464], ["H", 0.3333, 0.5, 0.3464], ["H", 0.5, 0.8333, 0.3464], ["H", 0.5, 0.3333, 0.3464], ["H", 0.6667, 0.6667, 0.3464], ["H", 0.8333, 0.0, 0.3464], ["H", 0.6667, 0.1667, 0.3464], ["H", 0.8333, 0.5, 0.3464], ["H", 0.0, 0.8333, 0.3464], ["H", 0.0, 0.3333, 0.3464], ["Si", 0.007, 0.5016, 0.999], ["Si", 0.1676, 0.8327, 0.9993], ["Si", 0.005, 0.0004, 0.9989], ["Si", 0.1686, 0.3347, 0.0012], ["Si", 0.3377, 0.6674, 0.9996], ["Si", 0.3355, 0.1668, 0.0008], ["Si", 0.4996, 0.4997, 0.0011], ["Si", 0.6683, 0.8316, 0.9982], ["Si", 0.5017, 0.0019, 0.9988], ["Si", 0.6709, 0.3378, 0.9989], ["Si", 0.8363, 0.6682, 0.9996], ["Si", 0.8354, 0.17, 0.9987], ["C", 0.1701, 0.6671, 0.0136], ["C", 0.3345, 0.0001, 0.0136], ["C", 0.1702, 0.1685, 0.0141], ["C", 0.3338, 0.5011, 0.0147], ["C", 0.5029, 0.8356, 0.013], ["C", 0.5032, 0.3335, 0.0137], ["C", 0.6685, 0.6665, 0.014], ["C", 0.8355, 0.0011, 0.012], ["C", 0.6682, 0.1695, 0.0129], ["C", 0.8379, 0.5003, 0.0127], ["C", 0.0019, 0.8339, 0.0138], ["C", 0.0018, 0.3344, 0.0139], ["Si", 0.1671, 0.6665, 0.0555], ["Si", 0.3334, 0.9998, 0.0555], ["Si", 0.1672, 0.1667, 0.0559], ["Si", 0.3333, 0.5005, 0.0561], ["Si", 0.5006, 0.8339, 0.0552], ["Si", 0.5009, 0.3331, 0.0558], ["Si", 0.6672, 0.6672, 0.0556], ["Si", 0.8334, 0.9999, 0.0547], ["Si", 0.6669, 0.1672, 0.0552], ["Si", 0.8341, 0.4997, 0.0553], ["Si", 0.0002, 0.8335, 0.0554], ["Si", 0.0001, 0.3337, 0.0557], ["C", 0.1667, 0.5, 0.0696], ["C", 0.3333, 0.8333, 0.0696], ["C", 0.1667, 1.0, 0.0696], ["C", 0.3333, 0.3333, 0.0696], ["C", 0.5, 0.6667, 0.0696], ["C", 0.5, 0.1667, 0.0696], ["C", 0.6667, 0.5, 0.0696], ["C", 0.8333, 0.8333, 0.0696], ["C", 0.6667, 1.0, 0.0696], ["C", 0.8333, 0.3333, 0.0696], ["C", 0.0, 0.6667, 0.0696], ["C", 0.0, 0.1667, 0.0696], ["Si", 0.1667, 0.5, 0.1116], ["Si", 0.3333, 0.8333, 0.1116], ["Si", 0.1667, 1.0, 0.1116], ["Si", 0.3333, 0.3333, 0.1116], ["Si", 0.5, 0.6667, 0.1116], ["Si", 0.5, 0.1667, 0.1116], ["Si", 0.6667, 0.5, 0.1116], ["Si", 0.8333, 0.8333, 0.1116], ["Si", 0.6667, 1.0, 0.1116], ["Si", 0.8333, 0.3333, 0.1116], ["Si", 0.0, 0.6667, 0.1116], ["Si", 0.0, 0.1667, 0.1116], ["C", 0.1667, 0.6667, 0.1256], ["C", 0.3333, 0.0, 0.1256], ["C", 0.1667, 0.1667, 0.1256], ["C", 0.3333, 0.5, 0.1256], ["C", 0.5, 0.8333, 0.1256], ["C", 0.5, 0.3333, 0.1256], ["C", 0.6667, 0.6667, 0.1256], ["C", 0.8333, 0.0, 0.1256], ["C", 0.6667, 0.1667, 0.1256], ["C", 0.8333, 0.5, 0.1256], ["C", 0.0, 0.8333, 0.1256], ["C", 0.0, 0.3333, 0.1256], ["Si", 0.1667, 0.6667, 0.1674], ["Si", 0.3333, 0.0, 0.1674], ["Si", 0.1667, 0.1667, 0.1674], ["Si", 0.3333, 0.5, 0.1674], ["Si", 0.5, 0.8333, 0.1674], ["Si", 0.5, 0.3333, 0.1674], ["Si", 0.6667, 0.6667, 0.1674], ["Si", 0.8333, 0.0, 0.1674], ["Si", 0.6667, 0.1667, 0.1674], ["Si", 0.8333, 0.5, 0.1674], ["Si", 0.0, 0.8333, 0.1674], ["Si", 0.0, 0.3333, 0.1674], ["C", 1.0, 0.5, 0.1812], ["C", 0.1667, 0.8333, 0.1812], ["C", 0.0, 0.0, 0.1812], ["C", 0.1667, 0.3333, 0.1812], ["C", 0.3333, 0.6667, 0.1812], ["C", 0.3333, 0.1667, 0.1812], ["C", 0.5, 0.5, 0.1812], ["C", 0.6667, 0.8333, 0.1812], ["C", 0.5, 1.0, 0.1812], ["C", 0.6667, 0.3333, 0.1812], ["C", 0.8333, 0.6667, 0.1812], ["C", 0.8333, 0.1667, 0.1812], ["Si", 1.0, 0.5, 0.2232], ["Si", 0.1667, 0.8333, 0.2232], ["Si", 0.0, 0.0, 0.2232], ["Si", 0.1667, 0.3333, 0.2232], ["Si", 0.3333, 0.6667, 0.2232], ["Si", 0.3333, 0.1667, 0.2232], ["Si", 0.5, 0.5, 0.2232], ["Si", 0.6667, 0.8333, 0.2232], ["Si", 0.5, 1.0, 0.2232], ["Si", 0.6667, 0.3333, 0.2232], ["Si", 0.8333, 0.6667, 0.2232], ["Si", 0.8333, 0.1667, 0.2232], ["C", 0.1667, 0.6667, 0.2372], ["C", 0.3333, 0.0, 0.2372], ["C", 0.1667, 0.1667, 0.2372], ["C", 0.3333, 0.5, 0.2372], ["C", 0.5, 0.8333, 0.2372], ["C", 0.5, 0.3333, 0.2372], ["C", 0.6667, 0.6667, 0.2372], ["C", 0.8333, 0.0, 0.2372], ["C", 0.6667, 0.1667, 0.2372], ["C", 0.8333, 0.5, 0.2372], ["C", 0.0, 0.8333, 0.2372], ["C", 0.0, 0.3333, 0.2372], ["H", 0.1667, 0.6667, 0.2609], ["H", 0.3333, 0.0, 0.2609], ["H", 0.1667, 0.1667, 0.2609], ["H", 0.3333, 0.5, 0.2609], ["H", 0.5, 0.8333, 0.2609], ["H", 0.5, 0.3333, 0.2609], ["H", 0.6667, 0.6667, 0.2609], ["H", 0.8333, 0.0, 0.2609], ["H", 0.6667, 0.1667, 0.2609], ["H", 0.8333, 0.5, 0.2609], ["H", 0.0, 0.8333, 0.2609], ["H", 0.0, 0.3333, 0.2609], ["Ga", 0.404, 0.7878, 0.8898], ["Ga", 0.0194, 0.9128, 0.7837], ["O", 0.8693, 0.6189, 0.6964], ["O", 0.3947, 0.3135, 0.8056], ["Ga", 0.5013, 0.169, 0.9455], ["Ga", 0.9606, 0.4552, 0.8856], ["O", 0.7976, 0.2856, 0.8938], ["O", 0.9684, 0.0233, 0.808], ["O", 0.5031, 0.017, 0.9627], ["Ga", 0.4051, 0.4998, 0.7184], ["O", 0.8421, 0.8112, 0.8982], ["Ga", 0.1926, 0.6849, 0.9446], ["O", 0.6385, 0.9119, 0.8019], ["O", 0.5029, 0.7002, 0.9049], ["O", 0.2361, 0.3896, 0.8488], ["O", 0.8256, 0.3132, 0.692], ["O", 0.2984, 0.538, 0.7466], ["O", 0.3394, 0.6627, 0.9627], ["Ga", 0.8135, 0.921, 0.7337], ["O", 0.6996, 0.7923, 0.8508], ["Ga", 0.9059, 0.4831, 0.7156], ["O", 0.1181, 0.9543, 0.8951], ["O", 0.3895, 0.7291, 0.8502], ["O", 0.8286, 0.2098, 0.8157], ["O", 0.1595, 0.3034, 0.7933], ["O", 0.841, 0.8753, 0.6957], ["O", 0.9392, 0.7141, 0.8483], ["O", 0.6092, 0.8055, 0.7423], ["O", 0.4729, 0.4345, 0.7497], ["Ga", 0.6271, 0.1656, 0.8773], ["O", 0.147, 0.3224, 0.6436], ["O", 0.9174, 0.5818, 0.9077], ["O", 0.7958, 0.6425, 0.6442], ["O", 0.9918, 0.0146, 0.6445], ["Ga", 0.3427, 0.4356, 0.7781], ["O", 0.8414, 0.6646, 0.964], ["O", 0.6636, 0.3447, 0.9602], ["O", 0.3947, 0.734, 0.6909], ["O", 0.8241, 0.1694, 0.6441], ["Ga", 0.1697, 0.1728, 0.9451], ["O", 0.568, 0.6039, 0.6946], ["O", 0.0689, 0.5364, 0.8523], ["Ga", 0.7619, 0.6751, 0.8301], ["O", 0.5777, 0.2198, 0.7782], ["O", 0.6578, 0.8151, 0.9625], ["Ga", 0.7597, 0.5284, 0.9361], ["O", 0.6229, 0.5522, 0.9169], ["O", 0.7508, 0.4503, 0.7437], ["O", 0.3385, 0.1702, 0.9632], ["O", 0.1628, 0.7908, 0.7013], ["Ga", 0.3854, 0.1514, 0.7841], ["Ga", 0.5052, 0.6769, 0.6633], ["Ga", 0.8661, 0.591, 0.7704], ["O", 0.1522, 0.0161, 0.6981], ["O", 0.5189, 0.0335, 0.6442], ["Ga", 0.962, 0.0041, 0.8937], ["O", 0.1589, 0.3254, 0.9642], ["O", 0.1768, 0.6165, 0.8003], ["O", 0.4979, 0.5156, 0.6429], ["O", 0.4749, 0.0446, 0.7034], ["Ga", 0.1517, 0.3061, 0.8869], ["O", 0.0942, 0.4244, 0.9075], ["O", 0.4829, 0.4904, 0.9656], ["Ga", 0.4949, 0.3423, 0.8417], ["O", 0.0081, 0.158, 0.9177], ["O", 0.0281, 0.5078, 0.6434], ["Ga", 0.682, 0.5255, 0.6759], ["Ta", 0.6303, 0.1719, 0.6761], ["O", 0.5977, 0.2429, 0.8422], ["O", 0.6777, 0.0144, 0.6924], ["O", 0.2912, 0.3363, 0.6962], ["O", 0.4762, 0.1468, 0.9045], ["O", 0.6657, 0.3223, 0.6442], ["Ga", 0.2587, 0.561, 0.8307], ["Ga", 0.5817, 0.8655, 0.8405], ["O", 0.0308, 0.0097, 0.9635], ["Ga", 0.6462, 0.6719, 0.8854], ["Ga", 0.5916, 0.7393, 0.7816], ["Ga", 0.9969, 0.3157, 0.9419], ["O", 0.5857, 0.3266, 0.6954], ["O", 0.8258, 0.4886, 0.8072], ["Ga", 0.9826, 0.7577, 0.8888], ["O", 0.8394, 0.1924, 0.9629], ["O", 0.43, 0.5995, 0.8017], ["Ga", 0.0197, 0.6217, 0.8222], ["O", 0.3574, 0.1437, 0.7436], ["O", 0.174, 0.8034, 0.6435], ["Ta", 0.1996, 0.6807, 0.6725], ["O", 0.6159, 0.5257, 0.8537], ["O", 0.0411, 0.1356, 0.8613], ["O", 0.0274, 0.5031, 0.9615], ["O", 0.3171, 0.1849, 0.8532], ["Ga", 0.7177, 0.2865, 0.8079], ["O", 0.663, 0.8391, 0.6439], ["O", 0.3014, 0.1699, 0.6442], ["Ga", 0.2977, 0.1158, 0.891], ["Ga", 0.8303, 0.0741, 0.793], ["Ga", 0.5095, 0.8844, 0.7187], ["Ga", 0.2939, 0.9759, 0.7205], ["Ga", 0.9827, 0.8199, 0.7031], ["O", 0.3323, 0.6599, 0.6415], ["Ga", 0.8242, 0.0025, 0.6692], ["O", 0.2761, 0.2593, 0.9097], ["O", 0.2377, 0.7509, 0.9065], ["O", 0.2048, 0.0451, 0.8004], ["Ga", 0.5327, 0.6486, 0.943], ["Ta", 0.1716, 0.1771, 0.6742], ["O", 0.9946, 0.1746, 0.687], ["Ga", 0.5542, 0.3184, 0.7377], ["O", 0.1703, 0.8226, 0.9636], ["O", 0.3469, 0.8464, 0.7452], ["O", 0.5653, 0.97, 0.8727], ["O", 0.0211, 0.5774, 0.7482], ["Ga", 0.2146, 0.6521, 0.7588], ["O", 0.0174, 0.7452, 0.7915], ["O", 0.9515, 0.8589, 0.7451], ["O", 0.0947, 0.5064, 0.6944], ["Ga", 0.9903, 0.3349, 0.6688], ["O", 0.8591, 0.0808, 0.754], ["O", 0.7413, 0.6958, 0.7899], ["Ta", 0.1635, 0.189, 0.8242]]}, "structure_after_r2scan": {"lattice_angstrom": [[9.228, 5.328, 0.0], [-9.228, 5.328, 0.0], [0.0, 0.0, 45.122]], "sites_fractional": [["Si", 0.0023, 0.5009, 0.607], ["Si", 0.1659, 0.8276, 0.608], ["Si", 0.9978, 0.9993, 0.608], ["Si", 0.1626, 0.3303, 0.6072], ["Si", 0.3311, 0.6637, 0.6048], ["Si", 0.3272, 0.166, 0.6082], ["Si", 0.4974, 0.5, 0.6069], ["Si", 0.6651, 0.8322, 0.6069], ["Si", 0.501, 0.0046, 0.6082], ["Si", 0.666, 0.3315, 0.6083], ["Si", 0.8245, 0.6599, 0.6093], ["Si", 0.8294, 0.1658, 0.6068], ["C", 0.1659, 0.6652, 0.5921], ["C", 0.331, 0.9994, 0.595], ["C", 0.163, 0.1648, 0.5931], ["C", 0.3297, 0.4963, 0.5928], ["C", 0.4989, 0.835, 0.594], ["C", 0.4983, 0.3318, 0.5947], ["C", 0.6643, 0.6664, 0.593], ["C", 0.8313, 0.9992, 0.5939], ["C", 0.6655, 0.1669, 0.5931], ["C", 0.8327, 0.4985, 0.5944], ["C", 0.997, 0.8297, 0.5958], ["C", 0.9971, 0.3317, 0.5935], ["Si", 0.1662, 0.6663, 0.551], ["Si", 0.3328, 0.9999, 0.5522], ["Si", 0.166, 0.1663, 0.5516], ["Si", 0.3325, 0.4988, 0.5512], ["Si", 0.5, 0.8341, 0.5517], ["Si", 0.4997, 0.3329, 0.5521], ["Si", 0.6665, 0.6667, 0.5516], ["Si", 0.833, 0.9997, 0.5517], ["Si", 0.6665, 0.1669, 0.5515], ["Si", 0.8331, 0.4996, 0.5521], ["Si", 0.9993, 0.8324, 0.5526], ["Si", 0.9993, 0.3329, 0.5516], ["C", 0.1667, 0.5, 0.5377], ["C", 0.3333, 0.8333, 0.5377], ["C", 0.1667, 1.0, 0.5377], ["C", 0.3333, 0.3333, 0.5377], ["C", 0.5, 0.6667, 0.5377], ["C", 0.5, 0.1667, 0.5377], ["C", 0.6667, 0.5, 0.5377], ["C", 0.8333, 0.8333, 0.5377], ["C", 0.6667, 1.0, 0.5377], ["C", 0.8333, 0.3333, 0.5377], ["C", 0.0, 0.6667, 0.5377], ["C", 0.0, 0.1667, 0.5377], ["Si", 0.1667, 0.5, 0.4957], ["Si", 0.3333, 0.8333, 0.4957], ["Si", 0.1667, 1.0, 0.4957], ["Si", 0.3333, 0.3333, 0.4957], ["Si", 0.5, 0.6667, 0.4957], ["Si", 0.5, 0.1667, 0.4957], ["Si", 0.6667, 0.5, 0.4957], ["Si", 0.8333, 0.8333, 0.4957], ["Si", 0.6667, 1.0, 0.4957], ["Si", 0.8333, 0.3333, 0.4957], ["Si", 0.0, 0.6667, 0.4957], ["Si", 0.0, 0.1667, 0.4957], ["C", 0.1667, 0.6667, 0.4818], ["C", 0.3333, 0.0, 0.4818], ["C", 0.1667, 0.1667, 0.4818], ["C", 0.3333, 0.5, 0.4818], ["C", 0.5, 0.8333, 0.4818], ["C", 0.5, 0.3333, 0.4818], ["C", 0.6667, 0.6667, 0.4818], ["C", 0.8333, 0.0, 0.4818], ["C", 0.6667, 0.1667, 0.4818], ["C", 0.8333, 0.5, 0.4818], ["C", 0.0, 0.8333, 0.4818], ["C", 0.0, 0.3333, 0.4818], ["Si", 0.1667, 0.6667, 0.4399], ["Si", 0.3333, 0.0, 0.4399], ["Si", 0.1667, 0.1667, 0.4399], ["Si", 0.3333, 0.5, 0.4399], ["Si", 0.5, 0.8333, 0.4399], ["Si", 0.5, 0.3333, 0.4399], ["Si", 0.6667, 0.6667, 0.4399], ["Si", 0.8333, 0.0, 0.4399], ["Si", 0.6667, 0.1667, 0.4399], ["Si", 0.8333, 0.5, 0.4399], ["Si", 0.0, 0.8333, 0.4399], ["Si", 0.0, 0.3333, 0.4399], ["C", 1.0, 0.5, 0.4261], ["C", 0.1667, 0.8333, 0.4261], ["C", 0.0, 0.0, 0.4261], ["C", 0.1667, 0.3333, 0.4261], ["C", 0.3333, 0.6667, 0.4261], ["C", 0.3333, 0.1667, 0.4261], ["C", 0.5, 0.5, 0.4261], ["C", 0.6667, 0.8333, 0.4261], ["C", 0.5, 1.0, 0.4261], ["C", 0.6667, 0.3333, 0.4261], ["C", 0.8333, 0.6667, 0.4261], ["C", 0.8333, 0.1667, 0.4261], ["Si", 1.0, 0.5, 0.3841], ["Si", 0.1667, 0.8333, 0.3841], ["Si", 0.0, 0.0, 0.3841], ["Si", 0.1667, 0.3333, 0.3841], ["Si", 0.3333, 0.6667, 0.3841], ["Si", 0.3333, 0.1667, 0.3841], ["Si", 0.5, 0.5, 0.3841], ["Si", 0.6667, 0.8333, 0.3841], ["Si", 0.5, 1.0, 0.3841], ["Si", 0.6667, 0.3333, 0.3841], ["Si", 0.8333, 0.6667, 0.3841], ["Si", 0.8333, 0.1667, 0.3841], ["C", 0.1667, 0.6667, 0.3702], ["C", 0.3333, 0.0, 0.3702], ["C", 0.1667, 0.1667, 0.3702], ["C", 0.3333, 0.5, 0.3702], ["C", 0.5, 0.8333, 0.3702], ["C", 0.5, 0.3333, 0.3702], ["C", 0.6667, 0.6667, 0.3702], ["C", 0.8333, 0.0, 0.3702], ["C", 0.6667, 0.1667, 0.3702], ["C", 0.8333, 0.5, 0.3702], ["C", 0.0, 0.8333, 0.3702], ["C", 0.0, 0.3333, 0.3702], ["H", 0.1667, 0.6667, 0.3464], ["H", 0.3333, 0.0, 0.3464], ["H", 0.1667, 0.1667, 0.3464], ["H", 0.3333, 0.5, 0.3464], ["H", 0.5, 0.8333, 0.3464], ["H", 0.5, 0.3333, 0.3464], ["H", 0.6667, 0.6667, 0.3464], ["H", 0.8333, 0.0, 0.3464], ["H", 0.6667, 0.1667, 0.3464], ["H", 0.8333, 0.5, 0.3464], ["H", 0.0, 0.8333, 0.3464], ["H", 0.0, 0.3333, 0.3464], ["Si", 0.0056, 0.5004, 0.9996], ["Si", 0.1665, 0.8327, 0.9996], ["Si", 0.0043, 0.9998, 0.9992], ["Si", 0.1677, 0.3337, 0.0013], ["Si", 0.3354, 0.6681, 0.0009], ["Si", 0.3349, 0.1667, 0.0011], ["Si", 0.5015, 0.502, 0.0001], ["Si", 0.669, 0.8344, 0.9992], ["Si", 0.5009, 0.0019, 0.9994], ["Si", 0.6702, 0.3365, 0.9995], ["Si", 0.8349, 0.6673, 0.9994], ["Si", 0.8346, 0.1695, 0.9991], ["C", 0.1684, 0.6669, 0.0139], ["C", 0.3334, 0.9999, 0.0138], ["C", 0.1696, 0.1682, 0.0142], ["C", 0.3341, 0.5008, 0.0142], ["C", 0.5018, 0.8356, 0.0135], ["C", 0.5028, 0.3347, 0.0134], ["C", 0.6687, 0.6675, 0.014], ["C", 0.8361, 0.002, 0.0124], ["C", 0.6678, 0.1687, 0.0133], ["C", 0.8373, 0.5001, 0.0127], ["C", 0.0006, 0.833, 0.0137], ["C", 0.0016, 0.334, 0.0141], ["Si", 0.1668, 0.6665, 0.0558], ["Si", 0.3331, 0.9997, 0.0557], ["Si", 0.167, 0.1666, 0.056], ["Si", 0.3334, 0.5002, 0.056], ["Si", 0.5003, 0.8339, 0.0555], ["Si", 0.5007, 0.3336, 0.0557], ["Si", 0.6672, 0.667, 0.0555], ["Si", 0.8336, 0.0, 0.055], ["Si", 0.6668, 0.1671, 0.0554], ["Si", 0.834, 0.4996, 0.0553], ["Si", 0.9998, 0.8332, 0.0554], ["Si", 0.0001, 0.3335, 0.0558], ["C", 0.1667, 0.5, 0.0696], ["C", 0.3333, 0.8333, 0.0696], ["C", 0.1667, 1.0, 0.0696], ["C", 0.3333, 0.3333, 0.0696], ["C", 0.5, 0.6667, 0.0696], ["C", 0.5, 0.1667, 0.0696], ["C", 0.6667, 0.5, 0.0696], ["C", 0.8333, 0.8333, 0.0696], ["C", 0.6667, 1.0, 0.0696], ["C", 0.8333, 0.3333, 0.0696], ["C", 0.0, 0.6667, 0.0696], ["C", 0.0, 0.1667, 0.0696], ["Si", 0.1667, 0.5, 0.1116], ["Si", 0.3333, 0.8333, 0.1116], ["Si", 0.1667, 1.0, 0.1116], ["Si", 0.3333, 0.3333, 0.1116], ["Si", 0.5, 0.6667, 0.1116], ["Si", 0.5, 0.1667, 0.1116], ["Si", 0.6667, 0.5, 0.1116], ["Si", 0.8333, 0.8333, 0.1116], ["Si", 0.6667, 1.0, 0.1116], ["Si", 0.8333, 0.3333, 0.1116], ["Si", 0.0, 0.6667, 0.1116], ["Si", 0.0, 0.1667, 0.1116], ["C", 0.1667, 0.6667, 0.1256], ["C", 0.3333, 0.0, 0.1256], ["C", 0.1667, 0.1667, 0.1256], ["C", 0.3333, 0.5, 0.1256], ["C", 0.5, 0.8333, 0.1256], ["C", 0.5, 0.3333, 0.1256], ["C", 0.6667, 0.6667, 0.1256], ["C", 0.8333, 0.0, 0.1256], ["C", 0.6667, 0.1667, 0.1256], ["C", 0.8333, 0.5, 0.1256], ["C", 0.0, 0.8333, 0.1256], ["C", 0.0, 0.3333, 0.1256], ["Si", 0.1667, 0.6667, 0.1674], ["Si", 0.3333, 0.0, 0.1674], ["Si", 0.1667, 0.1667, 0.1674], ["Si", 0.3333, 0.5, 0.1674], ["Si", 0.5, 0.8333, 0.1674], ["Si", 0.5, 0.3333, 0.1674], ["Si", 0.6667, 0.6667, 0.1674], ["Si", 0.8333, 0.0, 0.1674], ["Si", 0.6667, 0.1667, 0.1674], ["Si", 0.8333, 0.5, 0.1674], ["Si", 0.0, 0.8333, 0.1674], ["Si", 0.0, 0.3333, 0.1674], ["C", 1.0, 0.5, 0.1812], ["C", 0.1667, 0.8333, 0.1812], ["C", 0.0, 0.0, 0.1812], ["C", 0.1667, 0.3333, 0.1812], ["C", 0.3333, 0.6667, 0.1812], ["C", 0.3333, 0.1667, 0.1812], ["C", 0.5, 0.5, 0.1812], ["C", 0.6667, 0.8333, 0.1812], ["C", 0.5, 1.0, 0.1812], ["C", 0.6667, 0.3333, 0.1812], ["C", 0.8333, 0.6667, 0.1812], ["C", 0.8333, 0.1667, 0.1812], ["Si", 1.0, 0.5, 0.2232], ["Si", 0.1667, 0.8333, 0.2232], ["Si", 0.0, 0.0, 0.2232], ["Si", 0.1667, 0.3333, 0.2232], ["Si", 0.3333, 0.6667, 0.2232], ["Si", 0.3333, 0.1667, 0.2232], ["Si", 0.5, 0.5, 0.2232], ["Si", 0.6667, 0.8333, 0.2232], ["Si", 0.5, 1.0, 0.2232], ["Si", 0.6667, 0.3333, 0.2232], ["Si", 0.8333, 0.6667, 0.2232], ["Si", 0.8333, 0.1667, 0.2232], ["C", 0.1667, 0.6667, 0.2372], ["C", 0.3333, 0.0, 0.2372], ["C", 0.1667, 0.1667, 0.2372], ["C", 0.3333, 0.5, 0.2372], ["C", 0.5, 0.8333, 0.2372], ["C", 0.5, 0.3333, 0.2372], ["C", 0.6667, 0.6667, 0.2372], ["C", 0.8333, 0.0, 0.2372], ["C", 0.6667, 0.1667, 0.2372], ["C", 0.8333, 0.5, 0.2372], ["C", 0.0, 0.8333, 0.2372], ["C", 0.0, 0.3333, 0.2372], ["H", 0.1667, 0.6667, 0.2609], ["H", 0.3333, 0.0, 0.2609], ["H", 0.1667, 0.1667, 0.2609], ["H", 0.3333, 0.5, 0.2609], ["H", 0.5, 0.8333, 0.2609], ["H", 0.5, 0.3333, 0.2609], ["H", 0.6667, 0.6667, 0.2609], ["H", 0.8333, 0.0, 0.2609], ["H", 0.6667, 0.1667, 0.2609], ["H", 0.8333, 0.5, 0.2609], ["H", 0.0, 0.8333, 0.2609], ["H", 0.0, 0.3333, 0.2609], ["Ga", 0.4078, 0.7835, 0.8904], ["Ga", 0.0031, 0.8924, 0.7847], ["O", 0.8714, 0.6114, 0.6974], ["O", 0.3926, 0.3023, 0.8056], ["Ga", 0.5004, 0.1681, 0.9462], ["Ga", 0.9664, 0.4558, 0.8867], ["O", 0.8026, 0.2854, 0.8948], ["O", 0.9673, 0.0158, 0.8088], ["O", 0.5011, 0.0157, 0.9632], ["Ga", 0.4137, 0.4907, 0.7185], ["O", 0.8425, 0.8015, 0.9009], ["Ga", 0.1801, 0.6798, 0.9444], ["O", 0.6338, 0.908, 0.8034], ["O", 0.5041, 0.693, 0.9069], ["O", 0.2366, 0.3839, 0.8492], ["O", 0.8303, 0.3064, 0.6912], ["O", 0.3066, 0.5282, 0.7469], ["O", 0.3357, 0.665, 0.9634], ["Ga", 0.8177, 0.9205, 0.7336], ["O", 0.7046, 0.7969, 0.8551], ["Ga", 0.9141, 0.4753, 0.7142], ["O", 0.1178, 0.9496, 0.8946], ["O", 0.3948, 0.7226, 0.8513], ["O", 0.8238, 0.1942, 0.8189], ["O", 0.1624, 0.2979, 0.7939], ["O", 0.8436, 0.871, 0.6959], ["O", 0.9362, 0.7076, 0.849], ["O", 0.613, 0.8029, 0.7428], ["O", 0.4808, 0.4251, 0.75], ["Ga", 0.6291, 0.165, 0.8793], ["O", 0.1484, 0.3195, 0.6438], ["O", 0.9362, 0.5856, 0.9102], ["O", 0.7986, 0.6404, 0.6446], ["O", 0.9935, 0.0119, 0.6445], ["Ga", 0.3489, 0.4264, 0.7783], ["O", 0.8362, 0.6607, 0.9636], ["O", 0.6628, 0.3409, 0.9609], ["O", 0.3984, 0.7264, 0.691], ["O", 0.8241, 0.166, 0.6442], ["Ga", 0.1685, 0.1692, 0.9453], ["O", 0.5738, 0.5956, 0.6945], ["O", 0.0757, 0.5385, 0.8535], ["Ga", 0.7622, 0.6852, 0.8318], ["O", 0.5757, 0.2102, 0.7806], ["O", 0.6564, 0.8248, 0.9634], ["Ga", 0.7577, 0.5221, 0.9363], ["O", 0.6271, 0.5075, 0.9101], ["O", 0.7593, 0.4314, 0.7438], ["O", 0.3382, 0.1709, 0.9634], ["O", 0.1659, 0.7838, 0.7018], ["Ga", 0.3807, 0.1372, 0.7847], ["Ga", 0.5088, 0.6713, 0.6635], ["Ga", 0.8856, 0.5624, 0.7703], ["O", 0.155, 0.0099, 0.698], ["O", 0.5192, 0.0319, 0.6443], ["Ga", 0.9585, 0.9953, 0.894], ["O", 0.1579, 0.3222, 0.9641], ["O", 0.1825, 0.6119, 0.8008], ["O", 0.4959, 0.5114, 0.6428], ["O", 0.4797, 0.0371, 0.7041], ["Ga", 0.1492, 0.2991, 0.8869], ["O", 0.0969, 0.4198, 0.9081], ["O", 0.4938, 0.5053, 0.9641], ["Ga", 0.4958, 0.3405, 0.8419], ["O", 0.0039, 0.1515, 0.9175], ["O", 0.0301, 0.5066, 0.6434], ["Ga", 0.686, 0.5151, 0.675], ["Ta", 0.6337, 0.1664, 0.676], ["O", 0.6018, 0.2444, 0.8444], ["O", 0.6819, 0.009, 0.6924], ["O", 0.2953, 0.3268, 0.6969], ["O", 0.4747, 0.1411, 0.9054], ["O", 0.6682, 0.3247, 0.645], ["Ga", 0.2658, 0.5564, 0.8308], ["Ga", 0.5863, 0.8653, 0.8423], ["O", 0.0297, 0.0081, 0.9637], ["Ga", 0.6453, 0.6584, 0.8881], ["Ga", 0.5934, 0.7402, 0.7823], ["Ga", 0.9951, 0.3095, 0.942], ["O", 0.5887, 0.3162, 0.6963], ["O", 0.8364, 0.4729, 0.8073], ["Ga", 0.9833, 0.7523, 0.8896], ["O", 0.8381, 0.1903, 0.9633], ["O", 0.4343, 0.5922, 0.8017], ["Ga", 0.0221, 0.617, 0.8233], ["O", 0.3624, 0.1321, 0.7442], ["O", 0.1756, 0.8015, 0.6438], ["Ta", 0.2011, 0.6759, 0.6716], ["O", 0.6074, 0.5285, 0.8508], ["O", 0.0416, 0.1285, 0.8614], ["O", 0.0283, 0.5002, 0.962], ["O", 0.3186, 0.1807, 0.8534], ["Ga", 0.716, 0.2738, 0.81], ["O", 0.6648, 0.8353, 0.6442], ["O", 0.3032, 0.1665, 0.6442], ["Ga", 0.2984, 0.1116, 0.8911], ["Ga", 0.828, 0.0655, 0.7943], ["Ga", 0.5125, 0.8772, 0.7184], ["Ga", 0.2966, 0.9675, 0.7201], ["Ga", 0.9833, 0.8139, 0.7036], ["O", 0.3335, 0.6576, 0.6415], ["Ga", 0.8271, 0.9965, 0.6687], ["O", 0.2727, 0.2522, 0.9098], ["O", 0.2443, 0.7505, 0.9074], ["O", 0.1987, 0.0322, 0.8008], ["Ga", 0.5053, 0.6656, 0.9472], ["Ta", 0.1738, 0.1707, 0.6742], ["O", 0.9974, 0.1691, 0.6871], ["Ga", 0.5594, 0.3068, 0.7387], ["O", 0.1682, 0.8211, 0.9638], ["O", 0.3509, 0.8361, 0.7455], ["O", 0.5647, 0.9679, 0.8741], ["O", 0.0326, 0.5604, 0.7475], ["Ga", 0.2256, 0.6435, 0.7592], ["O", 0.017, 0.7309, 0.7909], ["O", 0.956, 0.8605, 0.7449], ["O", 0.0989, 0.5007, 0.6938], ["Ga", 0.9945, 0.3296, 0.6678], ["O", 0.8572, 0.0755, 0.7554], ["O", 0.7558, 0.7218, 0.7924], ["Ta", 0.1628, 0.1797, 0.8242]]}, "definitions": "The barrier for holes is the channel's valence edge less the insulator's, and that for electrons is the insulator's conduction edge less the channel's. By our own rule, the glass's valence edge passes over one filled level for every 20 anions, which in oxides usually puts it 0.2 to 0.7 eV under the highest, and with nitrogen can put it further. Its conduction edge passes over up to as many empty levels that are spread over fewer than ten atoms.", "run_times": ["r²SCAN and HSE06 on the channel's crystal (8 atoms): 8 s on 16 vCPUs (Intel Xeon).", "melt, quench and vibrations of the glass with PET-MAD, 6 runs (120 atoms): 2,611 to 5,065 s each on 4 vCPUs (AMD EPYC).", "r²SCAN relaxation of the glass in the DFT code, 6 runs (120 atoms): 136 to 478 s each on 16 vCPUs (AMD EPYC, Intel Xeon).", "levels of the glass in the DFT code, once with HSE06 and twice with dielectric-dependent PBE0, 6 runs (120 atoms): 366 to 683 s each on 16 vCPUs (AMD EPYC).", "melt and quench of the insulator on the channel with PET-MAD, 10 runs (289 atoms): 728 to 1,948 s each on 16 vCPUs (AMD EPYC, Intel Xeon).", "r²SCAN relaxation of the stack in the DFT code, 10 runs (385 atoms): 192 to 525 s each on 16 vCPUs (AMD EPYC, Intel Xeon)."]}